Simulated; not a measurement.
{"material": "amorphous Hf₉₃Zr₇ oxide", "family": "amorphous high-κ oxides", "design": {"base": "Hf", "second": "Zr", "second_percent": 7, "third": null, "third_percent": 0, "fourth": null, "fourth_percent": 0, "nitrogen": 0}, "nominal_atomic_percent": {"Hf": 31.0, "O": 66.67, "Zr": 2.33}, "method": "One cell of this glass, which learned potentials quenched from the melt and DFT then relaxed. One cell's values scatter about the glass's. Springs kept the hot anions from pairing. So fast a quench leaves more disorder than a real glass has, and the composition may really crystallise or unmix. VASP then calculated the cells in r²SCAN+rVV10 at one k-point, without spin. A learned potential proposes how the ions follow a strain or a field, and directions in which it slides are pinned. That can leave one cell's modulus a fifth too high. The moduli are Voigt's averages, an upper bound. Neighbours are counted within 1.32 times the cation's usual distance to its three nearest anions, and their means are over the cations. The mean bond length averages each kind of bond's median. The formation energy is from the elements' crystals and molecules, with no correction. The electrons' responses are plain r²SCAN's. The spectrum is of independent electrons on a finer mesh, with the empty bands raised by HSE06's shift. Tauc's line is fitted where α is 30,000 to 200,000 per cm, and no gap is given where it ends well below the cells' lowest transitions. The index is at 633 nm, from ε∞ in a finite field, with that spectrum's dispersion.", "check_against_measurements": {"summary": "Against measurements on dense films and bulk glasses of oxides and oxynitrides, this method's mean error, and its root-mean-square error in a change, were: density 1% low and 5% (45 cases); Young's modulus 18% low and 21% (29 cases); index 1% high and 3% (34 cases); dielectric constant κ 3% low and 37% (76 cases); Tauc gap 13% low and 23% (31 cases, and 1 with no value). Over amorphous materials of all sorts, they were 1% high and 2% for 50 bond lengths, and 1% high and 13% for 53 coordination numbers. No formation energy or thermal conductivity was compared.", "properties": {"density": {"bar": "met", "least_change_taken_as_resolved": "12%"}, "Young's modulus": {"bar": "missed, with an error in a change of 21% (23% among films), against a bar of 11% and 64% for predicting no change", "least_change_taken_as_resolved": "26%"}, "refractive index": {"bar": "missed, with an error in a change of 4.1% among films, against a bar of 3.5% and 19% for predicting no change", "least_change_taken_as_resolved": "7%"}, "dielectric constant κ": {"bar": "missed, with an error in a change of 37% (45% among films), against a bar of 15% and 90% for predicting no change", "least_change_taken_as_resolved": "57%"}, "Tauc gap": {"bar": "missed, with an error in a change of 23%, against a bar of 9% and 39% for predicting no change", "least_change_taken_as_resolved": "26%"}, "mean bond length": {"bar": "missed, with an error in a change of 2.7% among films, against a bar of 2% and 22% for predicting no change", "least_change_taken_as_resolved": "4%"}, "mean coordination number": {"bar": "missed, with an error in a change of 13% (15% among films), against a bar of 10% and 69% for predicting no change", "least_change_taken_as_resolved": "17%"}}}, "atoms_in_the_cell": {"Hf": 31, "O": 66, "Zr": 2}, "density_g_per_cm3": 9.473, "youngs_modulus_gpa": 156.815, "mean_coordination": 6.727, "mean_bond_length_angstrom": 2.122, "formation_energy_ev_per_atom": -3.733, "static_dielectric_constant": 20.813, "refractive_index": 2.124, "tauc_gap_ev": 5.386, "bulk_modulus_gpa": 139.563, "shear_modulus_gpa": 59.728, "electronic_dielectric_constant": 4.378, "hse06_gap_between_levels_at_gamma_ev": 5.461, "failures": [], "structure_from_the_learned_potential": {"cubic_cell_side_angstrom": 10.638, "positions_angstrom": {"Hf": [[0.537, 6.481, 6.432], [3.591, 0.745, 2.329], [8.703, 1.516, 5.378], [0.177, 6.446, 9.673], [0.258, 2.963, 7.854], [8.38, 8.432, 7.766], [5.304, 2.659, 7.928], [8.5, 8.864, 0.946], [3.053, 6.749, 1.073], [3.16, 8.213, 4.604], [0.388, 10.171, 6.737], [5.348, 8.735, 2.162], [6.57, 5.963, 2.837], [0.629, 8.29, 2.324], [3.115, 4.932, 5.709], [0.956, 10.027, 10.261], [10.445, 1.268, 2.679], [5.407, 2.937, 4.535], [8.132, 4.346, 8.142], [8.647, 0.954, 9.055], [3.236, 4.94, 9.014], [8.702, 3.9, 0.682], [6.143, 6.239, 6.279], [7.147, 1.121, 1.934], [3.355, 7.946, 7.723], [1.487, 2.198, 5.064], [8.971, 4.478, 4.443], [4.21, 10.04, 9.925], [1.903, 2.629, 0.218], [5.688, 10.256, 6.876], [4.97, 3.764, 0.973]], "O": [[2.172, 6.757, 9.75], [8.065, 0.128, 0.238], [4.122, 9.725, 3.425], [7.428, 4.999, 10.048], [3.25, 3.094, 4.636], [2.017, 6.406, 4.879], [1.594, 3.702, 9.145], [7.467, 10.27, 8.07], [8.649, 0.529, 3.508], [2.179, 8.798, 1.017], [5.6, 4.207, 2.855], [7.119, 9.722, 2.406], [5.072, 8.858, 8.446], [3.957, 9.405, 6.177], [8.841, 2.21, 1.78], [9.622, 1.253, 7.239], [7.458, 2.879, 4.489], [6.359, 7.816, 3.802], [4.674, 8.161, 0.27], [9.249, 8.308, 2.86], [5.022, 4.874, 5.123], [10.1, 9.904, 8.666], [6.352, 4.36, 7.194], [4.042, 7.212, 2.87], [7.363, 5.719, 4.774], [10.329, 8.138, 0.163], [0.578, 1.331, 9.669], [3.725, 3.858, 7.337], [1.516, 1.363, 6.894], [9.94, 6.05, 5.016], [8.295, 4.94, 2.477], [7.192, 0.099, 5.438], [0.526, 2.781, 1.484], [7.528, 6.456, 7.873], [7.807, 8.182, 9.762], [1.371, 6.516, 2.029], [1.492, 8.961, 3.918], [2.963, 4.734, 0.463], [6.863, 8.335, 6.285], [10.187, 7.458, 7.989], [1.577, 8.43, 6.571], [7.25, 2.329, 8.367], [10.563, 10.273, 1.457], [2.662, 0.616, 0.336], [5.4, 1.512, 3.079], [2.469, 9.465, 8.945], [9.306, 3.028, 9.406], [10.237, 5.059, 8.054], [0.013, 0.571, 4.99], [6.682, 2.725, 0.729], [5.137, 10.604, 1.04], [10.08, 5.228, 0.304], [4.519, 3.386, 9.649], [9.399, 9.095, 5.998], [4.712, 6.342, 8.674], [5.254, 1.634, 6.156], [1.174, 3.927, 6.161], [2.288, 6.001, 7.448], [4.224, 6.951, 6.086], [4.889, 0.731, 8.577], [10.263, 2.835, 4.164], [7.043, 7.392, 1.326], [1.846, 1.148, 3.271], [3.487, 2.608, 1.604], [9.033, 3.521, 6.41], [5.266, 5.769, 0.885]], "Zr": [[6.302, 6.781, 9.954], [7.934, 9.091, 4.386]]}}, "structure_relaxed_by_dft": {"cubic_cell_side_angstrom": 10.588, "positions_angstrom": {"Hf": [[0.517, 6.425, 6.384], [3.579, 0.753, 2.336], [8.683, 1.526, 5.377], [0.213, 6.385, 9.625], [0.229, 2.958, 7.821], [8.377, 8.391, 7.78], [5.263, 2.628, 7.857], [8.462, 8.78, 0.985], [3.075, 6.706, 1.062], [3.146, 8.217, 4.621], [0.409, 10.143, 6.745], [5.341, 8.704, 2.173], [6.342, 5.917, 2.954], [0.639, 8.207, 2.324], [3.124, 4.968, 5.603], [0.948, 9.987, 10.234], [10.421, 1.277, 2.664], [5.396, 2.95, 4.506], [8.069, 4.336, 8.062], [8.581, 0.959, 9.049], [3.205, 4.904, 8.913], [8.544, 3.896, 0.67], [6.114, 6.259, 6.255], [7.126, 1.105, 1.956], [3.297, 7.89, 7.743], [1.497, 2.237, 5.047], [8.915, 4.468, 4.336], [4.202, 10.004, 9.889], [1.955, 2.628, 0.175], [5.679, 10.192, 6.859], [4.965, 3.736, 0.865]], "O": [[2.236, 6.764, 9.66], [8.058, 0.091, 0.275], [4.074, 9.666, 3.414], [7.22, 4.899, 9.97], [3.273, 3.118, 4.596], [1.995, 6.409, 4.815], [1.495, 3.801, 9.123], [7.43, 10.201, 8.087], [8.636, 0.537, 3.505], [2.193, 8.735, 1.035], [5.587, 4.055, 2.752], [7.109, 9.67, 2.434], [5.054, 8.769, 8.431], [3.939, 9.384, 6.175], [8.811, 2.227, 1.766], [9.58, 1.219, 7.24], [7.437, 2.883, 4.462], [6.289, 7.825, 3.887], [4.654, 8.127, 0.27], [9.224, 8.248, 2.88], [5.035, 5.016, 4.866], [10.041, 9.854, 8.667], [6.313, 4.313, 7.036], [4.102, 7.121, 2.867], [7.38, 5.738, 4.79], [10.311, 8.084, 0.175], [0.612, 1.35, 9.592], [3.766, 3.896, 7.216], [1.527, 1.415, 6.89], [9.913, 6.024, 4.929], [8.129, 4.916, 2.456], [7.194, 0.107, 5.458], [0.605, 2.745, 1.473], [7.522, 6.409, 7.836], [7.789, 8.102, 9.762], [1.381, 6.427, 1.991], [1.478, 8.941, 3.901], [2.968, 4.705, 0.419], [6.852, 8.308, 6.308], [10.191, 7.434, 7.985], [1.593, 8.387, 6.529], [7.201, 2.317, 8.29], [10.534, 10.208, 1.476], [2.664, 0.597, 0.345], [5.396, 1.456, 3.128], [2.452, 9.442, 8.908], [9.23, 3.025, 9.359], [10.15, 5.053, 7.982], [0.039, 0.604, 5.009], [6.644, 2.62, 0.647], [5.137, 10.55, 1.054], [9.882, 5.261, 0.272], [4.302, 3.193, 9.565], [9.392, 9.049, 6.009], [4.722, 6.253, 8.601], [5.219, 1.607, 6.112], [1.172, 3.978, 6.112], [2.266, 5.971, 7.385], [4.182, 6.93, 6.08], [4.892, 0.702, 8.526], [10.238, 2.849, 4.129], [6.954, 7.343, 1.403], [1.857, 1.16, 3.288], [3.516, 2.6, 1.593], [9.012, 3.476, 6.382], [5.186, 5.743, 0.889]], "Zr": [[6.232, 6.769, 9.935], [7.928, 9.04, 4.401]]}}, "run_times": ["melt and quench on the learned potential PET-MAD-S 1.6, 6 runs (99 to 102 atoms): 4,427 to 6,131 s each on 4 vCPUs (AMD EPYC).", "r²SCAN+rVV10 relaxation in VASP, 6 runs (99 to 102 atoms): 251 to 1,139 s each on 16 vCPUs (AMD EPYC, Intel Xeon).", "r²SCAN response to a field in VASP, 4 runs (99 to 102 atoms): 1,539 to 1,996 s each on 16 vCPUs (AMD EPYC, Intel Xeon).", "r²SCAN+rVV10 force constants in VASP, 4 runs (99 to 102 atoms): 534 to 603 s each on 16 vCPUs (AMD EPYC, Intel Xeon).", "r²SCAN+rVV10 elastic constants in VASP, 6 runs (99 to 102 atoms): 820 to 1,295 s each on 16 vCPUs (AMD EPYC, Intel Xeon).", "HSE06 levels in VASP, 4 runs (99 to 102 atoms): 173 to 233 s each on 16 vCPUs (AMD EPYC, Intel Xeon).", "r²SCAN optical spectrum in VASP, 4 runs (99 to 102 atoms): 512 to 530 s each on 16 vCPUs (AMD EPYC, Intel Xeon)."]}